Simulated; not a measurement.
{"formula": "Pt2In3", "space_group": "P-3m1", "property": "surface energy and work function", "of": {"face": "(1 0 -1 0)", "termination": "half a plane of In, with PtIn at 1.32 Å beneath it as cut"}, "method": {"name": "r²SCAN on a slab", "program": "dft", "known_error": "In our r²SCAN tests, work functions were 0.2 eV too low on average and up to 0.7 (37 faces of 16 crystals), and five elements' mean surface energies within 21% of measurement; compounds' are untested."}, "notes": ["The surface stress is rough: in our test on one face of a metal, it went from 0.8 to 1.9 N/m with the mesh and the thickness.", "The cut leaves half of one plane on each side, and a face that ends in a whole plane can have very different values.", "The cut breaks 19.7 Pt–In (2.79 to 2.84 Å), 15.7 In–In (3.12 to 3.28 Å) and 3.9 Pt–Pt (3.20 Å) bonds per nm², for the two new faces together.", "The slab is bare and stoichiometric. A learned potential (PET-OMat) chose its cut and starting positions, from which r²SCAN relaxed it. A reconstruction may have been missed, and no other thickness was tried.", "The values leave out spin–orbit coupling."], "values": {"surface_energy_J_per_m2": 1.02, "work_function_eV": 4.31, "tensile_surface_stress_averaged_over_directions_N_per_m": 1.3, "outer_atoms_move_out_from_slab_middle_A": {"In": 0.04}}, "structure": {"cell": {"a": 4.566, "c": 5.569}, "sites": [["Pt", "2d", "1/3", "2/3", 0.1623], ["In", "1a", 0, 0, 0], ["In", "2d", "1/3", "2/3", 0.6504]], "relaxed_in": "r²SCAN", "starting_structure": "a calculated one from the Materials Project", "slab": {"atoms": 40, "thickness_A": 15.8, "surface_cell": {"a": 7.2, "b": 7.2, "gamma": 78.7}}}, "ground_state": {"method": "r²SCAN", "program": "dft", "energy_above_hull_meV_per_atom": 14, "magnetic_order": "none"}, "notes_on_the_results": {"notes": ["Another cut of this face gives 1.03 J/m², as the mean of its two sides."]}, "run_times": {"this_property": ["The learned potential PET-OMat, first guess at the structure, which DFT may not use (5 atoms): 10 s on 4 vCPUs (Intel Xeon).", "The learned potential PET-OMat, screening and relaxations of candidate slabs, 3 runs (at most 112 atoms): from 20 s (1 face) to 2.1 min (13 faces) on 16 vCPUs (AMD EPYC), summing to 3.2 min.", "r²SCAN relaxation in a fixed cell, 4 runs (cell with vacuum, 4 steps): from 25 s (15 atoms, 64 k-points) to 3.5 min (40 atoms, 25 k-points) on 16 vCPUs (AMD EPYC), summing to 8.4 min.", "r²SCAN single point, 4 runs: from 33 s (10 atoms, 1,088 k-points) to 97 s (40 atoms, 64 k-points, cell with vacuum) on 16 vCPUs (AMD EPYC), summing to 3.8 min.", "r²SCAN single point, 4 runs: from 16 s (5 atoms, 12×12×12 k-mesh) to 96 s (5 atoms, 3,024 k-points) on 4 vCPUs, summing to 4.1 min.", "Together these used 4.4 vCPU-hours.", "These runs were for 4 cuts of its faces together."]}}